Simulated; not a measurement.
{"formula": "ZrFe4B", "space_group": "P6/mmm", "property": "magnetic ground state among collinear orders", "method": {"name": "r²SCAN", "program": "dft", "known_error": "On metals of V to Ni other than oxides and halides in our tests, it told rightly whether a magnet has a net moment or is an antiferromagnet in 82 of 96, made strong magnets' net moments 14% too large on average, and gave moments to 13 of 22 that have no magnetic order. Its competing phases and elements may have used any of our builds. Put on one zero, their energies agreed within 0.13 meV per atom in nine of ten, but about one magnetic run in fifty ended in another state."}, "notes": ["The moments are spins alone, and a site's is that within a sphere whose radius is about 0.4 of its atom's shortest bond.", "A label such as Zr1 counts that element's sites, in the structure's order.", "Moments that are too large can reverse the polarisation's sign, as they do in iron.", "r²SCAN puts the magnetic metals Cr, Fe and Co too low in energy beside many of their compounds, so one that has been made can seem unstable, most of all where that element is among its competing phases.", "In our tests r²SCAN made most magnetic metals' net moments too large, a few by over half. A weak moment can be several times too large, and even a large one may not be real."], "caution": "Some of these results are doubtful; see the notes after them.", "values": {"magnetic_order": "ferrimagnetic", "kind_of_order_is_decided_in_this_method": false, "net_moment_μB_per_formula_unit": 7.99, "magnetisation_T": 1.26, "site_moments_μB": {"Zr1": -0.49, "Zr2": -0.5, "Fe1": 2.7, "Fe2": 2.16, "B": -0.15}, "spin_polarisation_at_fermi_level_percent": -14, "list_of_orders": [{"order": "parallel spins on Fe1 and Fe2 with Zr2 opposed", "energy_meV_per_magnetic_atom": 0}, {"order": "spins opposed in none of the Fe1–Fe2 pairs at 2.45 Å, none of the Fe1–Fe1 pairs at 2.84 Å and all of the Fe2–Fe2 pairs at 3.04 Å", "energy_meV_per_magnetic_atom": 2.4}, {"order": "spins opposed in 1/6 of the Fe1–Fe2 pairs at 2.45 Å, none of the Fe1–Fe1 pairs at 2.84 Å and 1/3 of the Fe2–Fe2 pairs at 3.04 Å", "energy_meV_per_magnetic_atom": 102}, {"order": "spins opposed in all of the Fe1–Fe2 pairs at 2.45 Å, none of the Fe1–Fe1 pairs at 2.84 Å and all of the Fe2–Fe2 pairs at 3.04 Å", "energy_meV_per_magnetic_atom": 239}]}, "structure": {"cell": {"a": 4.924, "c": 7.02}, "sites": [["Zr", "1a", 0, 0, 0], ["Zr", "1b", 0, 0, 0.5], ["Fe", "2c", "1/3", "2/3", 0], ["Fe", "6i", 0.5, 0, 0.2843], ["B", "2d", "1/3", "2/3", 0.5]], "relaxed_in": "r²SCAN", "starting_structure": "a calculated one from the Alexandria database"}, "ground_state": {"method": "r²SCAN", "program": "dft", "energy_above_hull_meV_per_atom": 140}, "notes_on_the_results": {"notes": ["By their coarse meshes of k-points, the list's energies can be several meV off.", "The polarisation is averaged over about 0.1 eV, and is negative since it favours the minority spin.", "The magnetic order is undecided, since the lowest states are too close to rank with confidence. One of them has opposed spins and no net moment, and the values are for another.", "This is the lowest state found from 33 collinear starts. The list's distances and energies, per Fe, are from rougher runs with fewer k-points, on the structure relaxed from parallel spins. With the two compared states relaxed and with the full k-points, the best other state whose large spins aren't parallel lies 1.4 meV per Fe higher. The list leaves out further states, from +107 up."]}}